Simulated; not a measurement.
{"material": "amorphous Ni₆₇Ir₂₂Ta₁₁", "nominal_atomic_percent": {"Ir": 22.0, "Ni": 67.0, "Ta": 11.0}, "how_its_cells_were_made": "The learned potential PET-MAD-S 1.6 cooled 6 melts of about 99 atoms (starting temperature 1900 to 2200 K) at 15 to 17 K/ps, with its pressure corrected to DFT's, to 45% of their starting temperature, and then to 300 K in a few ps. VASP, in r²SCAN at one k-point, without spin, then relaxed each glass's atoms and volume at 0 K. So fast a quench leaves more disorder than a real glass has, and the composition may really crystallise or unmix.", "cell": "Number 4 of 5. One cell's values scatter about the glass's.", "atoms_in_the_cell": {"Ir": 21, "Ni": 65, "Ta": 11}, "structure": {"method": "A learned potential's quench, relaxed in r²SCAN by VASP.", "cubic_cell_side_angstrom": 10.602, "positions_angstrom": {"Ir": [[2.84, 0.68, 6.7], [8.22, 5.84, 3.23], [9.74, 3.69, 2.38], [3.86, 7.5, 9.97], [0.96, 1.04, 8.63], [3.38, 4.92, 6.29], [8.43, 10.2, 10.44], [5.64, 5.37, 2.83], [4.7, 1.05, 2.15], [9.35, 5.16, 7.7], [7.38, 6.54, 6.67], [3.2, 4.67, 10.1], [8.01, 0.36, 6.16], [8.13, 6.7, 0.57], [4.58, 1.1, 8.59], [5.43, 9.32, 3.86], [4.26, 9.21, 7.82], [6.72, 0.97, 3.84], [8.11, 1.72, 1.69], [8.17, 3.21, 9.25], [10.2, 4.43, 10.47]], "Ni": [[6.47, 8.41, 10.53], [9.54, 6.66, 5.4], [9.77, 1.86, 10.49], [6.79, 1.75, 7.86], [0.82, 3.12, 4.06], [6.62, 10.01, 8.62], [2.82, 4.83, 3.86], [10.29, 9.33, 8.77], [7.37, 3.51, 3.34], [0.2, 3.29, 8.42], [6.44, 8.85, 6.39], [9.07, 8.71, 6.44], [1.38, 0.61, 4.5], [10.13, 6.69, 9.53], [3.92, 2.18, 0.07], [1.47, 4.54, 1.94], [2.53, 10.08, 9.45], [1.49, 7.93, 9.31], [0.73, 8.69, 5.11], [0.78, 9.65, 2.62], [4.87, 2.92, 6.71], [0.15, 1.34, 2.25], [0.72, 2.12, 6.34], [6.46, 7.12, 4.48], [2.53, 2.17, 2.87], [4.88, 5.32, 8.16], [5.63, 3.43, 9.39], [9.81, 10.23, 4.38], [5.96, 3.11, 1.36], [6.45, 1.31, 10.37], [3.78, 0.68, 4.38], [1.34, 5.4, 8.56], [1.5, 6.33, 0.35], [3.15, 9.42, 2.91], [5.84, 7.46, 8.45], [4.0, 7.01, 3.95], [7.82, 9.11, 4.4], [9.04, 2.68, 6.85], [2.48, 0.44, 1.24], [6.98, 4.15, 7.31], [4.83, 7.01, 6.27], [1.91, 6.69, 5.36], [7.24, 5.58, 9.17], [6.62, 10.18, 1.64], [6.96, 2.62, 5.59], [7.87, 4.28, 0.86], [0.17, 5.41, 3.89], [2.21, 8.63, 0.88], [10.22, 6.1, 1.73], [5.41, 0.44, 6.2], [10.48, 10.58, 6.59], [7.2, 7.98, 2.37], [8.61, 4.45, 5.27], [3.43, 6.17, 1.73], [9.02, 0.87, 8.41], [2.9, 7.01, 7.61], [1.65, 9.19, 7.33], [2.8, 2.72, 5.31], [4.85, 8.07, 1.75], [9.68, 7.93, 3.3], [8.91, 10.02, 2.3], [0.5, 10.54, 0.21], [3.76, 3.82, 1.78], [0.3, 7.23, 7.24], [5.81, 4.91, 5.4]], "Ta": [[3.32, 8.96, 5.41], [2.78, 3.08, 8.11], [1.6, 7.29, 2.97], [9.22, 1.94, 4.38], [8.24, 8.02, 8.68], [1.49, 2.62, 0.32], [10.11, 8.41, 0.73], [5.53, 5.69, 0.28], [0.74, 4.59, 6.16], [4.61, 10.04, 0.08], [4.91, 3.06, 3.97]]}}, "density": {"method": "The volume that VASP's r²SCAN gave after the learned potential's quench.", "known_error": "Against 31 measured amorphous metals it was 3% high on average, and its root-mean-square error in a change was 9%.", "g_per_cm3": 13.7}, "resistivity": {"method": "Calculated by the Kubo–Greenwood formula, in r²SCAN without spin, by our plane-wave PAW DFT code, at 500 eV on a shifted 3×3×3 mesh. The formula's delta function is broadened to a half-width of 0.1 eV at 1/e of its height. The conductivity is averaged over the axes. The structure is VASP's relaxed one, with no thermal motion, so the temperature enters only by the Fermi function. Spin–orbit coupling, localisation beyond the cell, and a real sample's impurities, voids and surfaces are left out.", "known_error": "It narrowly missed our bar on 93 measured amorphous metals with under 40% of Mn, Fe and Co. It was about 10% low on average, and the root-mean-square error of the logarithm was 26% (32% among films), against 53% for one constant. By a split made afterwards, the 71 that are based on transition metals give 21% against 28%, with 83% of clearly different pairs in the right order, where our bar is 85%. All ten that measure over 300 µΩ cm came out at 0.4 to 0.7 of that. Only one of the 93 held nitrogen, and none was a boride or phosphide of an early transition metal.", "cautions": ["Some of these results are doubtful; see the notes after them."], "at_300_k_microohm_cm": 104.0, "at_other_broadenings_microohm_cm": {"0.05 eV": 104.0, "0.2 eV": 105.0, "0.4 eV": 106.0}, "notes_on_the_results": {"cautions": ["In this cell, Bragg reflections are stronger than in most of our glasses, and such partial order can lower the resistivity.", "Among the checked alloys that were calculated at 100 to 200 µΩ cm, one constant did as well as this method (22%), so a small difference from another such alloy may not be real."]}}, "density_of_states": {"method": "Our sums over the same levels, in r²SCAN without spin, by our plane-wave PAW DFT code, each broadened by exp(−x²/s²) with s = 0.15 eV, and counting both spins.", "known_error": "It wasn't checked against measurements. A measured Sommerfeld coefficient is larger than the bare one, by the electrons' coupling to vibrations and spins.", "at_the_fermi_level_per_ev_and_atom": 1.2}, "run_times": ["r²SCAN ground state and Kubo–Greenwood sums in our DFT code (97 atoms): 269 s on 16 vCPUs (AMD EPYC)."]}